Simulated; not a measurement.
{"formula": "WAl12", "space_group": "Im-3", "property": "core-level binding energy in X-ray photoemission", "of": {"line": "W 4f7/2"}, "method": {"name": "HSE06 without the valence electrons' spin–orbit coupling, with a core electron lifted to the Fermi level on one atom in a supercell of 52 atoms, and the valence electrons relaxed (ΔSCF)", "program": "dft", "known_error": "In our tests without moments, this calculation in HSE06 put 15 measured lines of elements past Ti too low by 0.4 to 2.8 eV, so only differences between one element's crystals should be set against measurements."}, "notes": ["The energies are the calculation's own, with no measured line to set their scale. In the supercell, the DFT code's search for a lower state of the electrons was off. Satellites, vibrations and surfaces are left out."], "structure": {"cell": {"a": 7.539}, "sites": [["W", "2a", 0, 0, 0], ["Al", "24g", 0, 0.1869, 0.3075]], "relaxed_in": "r²SCAN", "starting_structure": "a calculated one from the Materials Project"}, "values": {"binding_energy_from_the_fermi_level_eV": 30.02, "counted_from": "the Fermi level"}, "ground_state": {"method": "r²SCAN", "program": "dft", "energy_above_hull_meV_per_atom": 17, "magnetic_order": "none"}, "notes_on_the_results": {"notes": ["The same calculation in plain r²SCAN gives 30.72 eV. Part of that difference is the core's own, and alike in all of the element's crystals."]}, "run_times": {"this_property": ["HSE06 single point (13 atoms, 108 k-points): 20 s on 16 vCPUs (AMD EPYC).", "HSE06 ΔSCF core-level binding energy from a ground state and a spin-polarised core-hole run (52 atoms, 3×3×3 k-mesh): 11 min on 16 vCPUs (AMD EPYC).", "r²SCAN single point (13 atoms, 108 k-points): 5 s on 4 vCPUs (AMD EPYC).", "r²SCAN ΔSCF core-level binding energy from a ground state and a spin-polarised core-hole run (52 atoms, 3×3×3 k-mesh): 14 s on 16 vCPUs (AMD EPYC).", "Together these used 3.1 vCPU-hours."]}}